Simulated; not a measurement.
{"material": "amorphous B₂O₃ on GaN", "family": "amorphous insulators on GaN and silicon carbide", "design": {"channel": "GaN", "host": "B", "guest": null, "share": 0.2, "nitrogen": 0}, "what": "one periodic stack of amorphous B₂O₃ and GaN(0001), with two interfaces", "formula": "Ga120B56H18N120O93", "method": "Quenched from the melt with the learned potential PET-MAD, and partly relaxed in r²SCAN with the channel's inner planes held. The barriers use this stack's line-up, HSE06 edges for the channel, and dielectric-dependent PBE0 edges for the vibrating glass. The channel is two mirrored halves, whose backs are capped with hydrogen and face each other across a gap.", "check_against_measurements": {"summary": "Barriers for holes were compared with 18 photoemission values from three groups, mostly of simple oxides on GaN. A change of insulator within one group's values was 0.63 eV off, against 1.03 eV for predicting no change, but among the metal oxides alone it was hardly better than predicting no change. Barriers for electrons failed the same check (1.6 eV off, no better than no change), and oxynitrides, the interface's own dipole and the other properties are unchecked.", "properties": {"barrier for holes": {"bar": "missed, with an error in a change of 0.63 eV, where 0.5 was allowed and predicting no change gives 1.03", "least_change_taken_as_resolved": "0.65 eV"}}, "failed": {"barrier for electrons": "an error in a change of 1.63 eV, against a bar of 0.50 and 1.60 for predicting no change"}}, "known_limit": "Against 12 measured cases on GaN and SiC, ten of this method's conduction edges were within about 0.8 eV, as often high as low. MgO's was about 3 eV too low, and that of an oxide of Al and Ti 1.5 eV too high. So a change in the barrier for electrons between insulators was no better than predicting none.", "caveats": ["By our own rule, a cell is partly crystallised if its cations' strongest Bragg peak is over half a perfect crystal's. Glassy ones have 0.15 to 0.4 of it, and some lie between.", "The hybrid's gaps of these glasses can miss those of real films by about 2 eV either way. Silica's is 9.9 eV against a measured 8.9 (Afanas'ev and Stesmans, 2000), and MgO's barriers on GaN are 2.3 eV for holes and 0.1 for electrons, against a measured 1.2 and 2.8 (Supardan and colleagues, 2019)."], "quench_ps": 13.8, "partly_crystallised": false, "strongest_bragg_peak_of_the_cations": 0.155, "barriers_ev": {"electrons": 4.203, "holes": 3.027}, "r2scan_gap_at_one_k_point_ev": 2.36, "largest_force_left_ev_angstrom": 0.164, "structure_from_learned_potential": {"lattice_angstrom": [[9.567, 5.524, 0.0], [-9.567, 5.524, 0.0], [0.0, 0.0, 50.25]], "sites_fractional": [["Ga", 0.9945, 0.4944, 0.5581], ["Ga", 0.1667, 0.8345, 0.5555], ["Ga", 0.9866, 0.9888, 0.56], ["Ga", 0.1661, 0.3298, 0.5598], ["Ga", 0.3414, 0.6701, 0.5585], ["Ga", 0.3271, 0.1619, 0.5576], ["Ga", 0.5053, 0.503, 0.5604], ["Ga", 0.6626, 0.8303, 0.5577], ["Ga", 0.4981, 0.9993, 0.5569], ["Ga", 0.66, 0.3301, 0.5554], ["Ga", 0.8355, 0.6623, 0.5585], ["Ga", 0.8301, 0.1638, 0.5578], ["N", 0.1667, 0.6636, 0.5468], ["N", 0.3328, 0.9998, 0.544], ["N", 0.1563, 0.1588, 0.5465], ["N", 0.3346, 0.5005, 0.5474], ["N", 0.4974, 0.8341, 0.5441], ["N", 0.4913, 0.3318, 0.5455], ["N", 0.6722, 0.6659, 0.5453], ["N", 0.8282, 0.9966, 0.5452], ["N", 0.6638, 0.1638, 0.5449], ["N", 0.8302, 0.4949, 0.5442], ["N", 0.9997, 0.8303, 0.5454], ["N", 0.0006, 0.3311, 0.5463], ["Ga", 0.1668, 0.6658, 0.5069], ["Ga", 0.3339, 0.0006, 0.5058], ["Ga", 0.1643, 0.1651, 0.5074], ["Ga", 0.334, 0.5001, 0.5076], ["Ga", 0.4998, 0.8333, 0.5061], ["Ga", 0.4983, 0.3337, 0.5067], ["Ga", 0.6676, 0.6663, 0.507], ["Ga", 0.8328, 0.9991, 0.5068], ["Ga", 0.6665, 0.1658, 0.5063], ["Ga", 0.8332, 0.5, 0.5061], ["Ga", 0.9992, 0.8332, 0.5066], ["Ga", 0.0004, 0.3328, 0.5071], ["N", 0.0, 0.5, 0.4939], ["N", 0.1667, 0.8333, 0.4939], ["N", 0.0, 0.0, 0.4939], ["N", 0.1667, 0.3333, 0.4939], ["N", 0.3333, 0.6667, 0.4939], ["N", 0.3333, 0.1667, 0.4939], ["N", 0.5, 0.5, 0.4939], ["N", 0.6667, 0.8333, 0.4939], ["N", 0.5, 0.0, 0.4939], ["N", 0.6667, 0.3333, 0.4939], ["N", 0.8333, 0.6667, 0.4939], ["N", 0.8333, 0.1667, 0.4939], ["Ga", 0.0, 0.5, 0.455], ["Ga", 0.1667, 0.8333, 0.455], ["Ga", 0.0, 0.0, 0.455], ["Ga", 0.1667, 0.3333, 0.455], ["Ga", 0.3333, 0.6667, 0.455], ["Ga", 0.3333, 0.1667, 0.455], ["Ga", 0.5, 0.5, 0.455], ["Ga", 0.6667, 0.8333, 0.455], ["Ga", 0.5, 0.0, 0.455], ["Ga", 0.6667, 0.3333, 0.455], ["Ga", 0.8333, 0.6667, 0.455], ["Ga", 0.8333, 0.1667, 0.455], ["N", 0.1667, 0.6667, 0.4422], ["N", 0.3333, 1.0, 0.4422], ["N", 0.1667, 0.1667, 0.4422], ["N", 0.3333, 0.5, 0.4422], ["N", 0.5, 0.8333, 0.4422], ["N", 0.5, 0.3333, 0.4422], ["N", 0.6667, 0.6667, 0.4422], ["N", 0.8333, 1.0, 0.4422], ["N", 0.6667, 0.1667, 0.4422], ["N", 0.8333, 0.5, 0.4422], ["N", 0.0, 0.8333, 0.4422], ["N", 1.0, 0.3333, 0.4422], ["Ga", 0.1667, 0.6667, 0.4033], ["Ga", 0.3333, 1.0, 0.4033], ["Ga", 0.1667, 0.1667, 0.4033], ["Ga", 0.3333, 0.5, 0.4033], ["Ga", 0.5, 0.8333, 0.4033], ["Ga", 0.5, 0.3333, 0.4033], ["Ga", 0.6667, 0.6667, 0.4033], ["Ga", 0.8333, 1.0, 0.4033], ["Ga", 0.6667, 0.1667, 0.4033], ["Ga", 0.8333, 0.5, 0.4033], ["Ga", 0.0, 0.8333, 0.4033], ["Ga", 1.0, 0.3333, 0.4033], ["N", 0.0, 0.5, 0.3906], ["N", 0.1667, 0.8333, 0.3906], ["N", 0.0, 0.0, 0.3906], ["N", 0.1667, 0.3333, 0.3906], ["N", 0.3333, 0.6667, 0.3906], ["N", 0.3333, 0.1667, 0.3906], ["N", 0.5, 0.5, 0.3906], ["N", 0.6667, 0.8333, 0.3906], ["N", 0.5, 0.0, 0.3906], ["N", 0.6667, 0.3333, 0.3906], ["N", 0.8333, 0.6667, 0.3906], ["N", 0.8333, 0.1667, 0.3906], ["Ga", 0.0, 0.5, 0.3516], ["Ga", 0.1667, 0.8333, 0.3516], ["Ga", 0.0, 0.0, 0.3516], ["Ga", 0.1667, 0.3333, 0.3516], ["Ga", 0.3333, 0.6667, 0.3516], ["Ga", 0.3333, 0.1667, 0.3516], ["Ga", 0.5, 0.5, 0.3516], ["Ga", 0.6667, 0.8333, 0.3516], ["Ga", 0.5, 0.0, 0.3516], ["Ga", 0.6667, 0.3333, 0.3516], ["Ga", 0.8333, 0.6667, 0.3516], ["Ga", 0.8333, 0.1667, 0.3516], ["N", 0.1667, 0.6667, 0.3389], ["N", 0.3333, 1.0, 0.3389], ["N", 0.1667, 0.1667, 0.3389], ["N", 0.3333, 0.5, 0.3389], ["N", 0.5, 0.8333, 0.3389], ["N", 0.5, 0.3333, 0.3389], ["N", 0.6667, 0.6667, 0.3389], ["N", 0.8333, 1.0, 0.3389], ["N", 0.6667, 0.1667, 0.3389], ["N", 0.8333, 0.5, 0.3389], ["N", 0.0, 0.8333, 0.3389], ["N", 1.0, 0.3333, 0.3389], ["H", 0.3333, 1.0, 0.3186], ["H", 0.1667, 0.1667, 0.3186], ["H", 0.3333, 0.5, 0.3186], ["H", 0.5, 0.8333, 0.3186], ["H", 0.6667, 0.6667, 0.3186], ["H", 0.6667, 0.1667, 0.3186], ["H", 0.8333, 0.5, 0.3186], ["H", 0.0, 0.8333, 0.3186], ["H", 1.0, 0.3333, 0.3186], ["Ga", 0.0029, 0.5004, 0.999], ["Ga", 0.1697, 0.8391, 0.0], ["Ga", 0.9963, 0.9998, 0.0006], ["Ga", 0.1758, 0.3336, 0.0002], ["Ga", 0.3253, 0.6631, 0.9995], ["Ga", 0.335, 0.1636, 0.0011], ["Ga", 0.4963, 0.5025, 0.0037], ["Ga", 0.6611, 0.8255, 0.0007], ["Ga", 0.5079, 0.0005, 0.9988], ["Ga", 0.6616, 0.3322, 0.9996], ["Ga", 0.8342, 0.665, 1.0], ["Ga", 0.8324, 0.1605, 0.0016], ["N", 0.1634, 0.6704, 0.013], ["N", 0.3422, 0.001, 0.013], ["N", 0.1679, 0.1625, 0.0129], ["N", 0.3309, 0.5028, 0.0148], ["N", 0.4956, 0.8295, 0.012], ["N", 0.4965, 0.3339, 0.0132], ["N", 0.6682, 0.6638, 0.0139], ["N", 0.8267, 0.9926, 0.0138], ["N", 0.6697, 0.1692, 0.0125], ["N", 0.8324, 0.4952, 0.0117], ["N", 0.9996, 0.8344, 0.0124], ["N", 0.0028, 0.3288, 0.0113], ["Ga", 0.1664, 0.6674, 0.0514], ["Ga", 0.3348, 0.9996, 0.0516], ["Ga", 0.167, 0.1662, 0.0517], ["Ga", 0.3325, 0.5008, 0.0526], ["Ga", 0.4989, 0.8327, 0.0512], ["Ga", 0.4996, 0.333, 0.0521], ["Ga", 0.6678, 0.667, 0.0522], ["Ga", 0.8325, 0.9986, 0.0521], ["Ga", 0.6666, 0.1668, 0.0515], ["Ga", 0.8335, 0.4993, 0.051], ["Ga", 0.0001, 0.8334, 0.0513], ["Ga", 0.0008, 0.3332, 0.0511], ["N", 0.0, 0.5, 0.0644], ["N", 0.1667, 0.8333, 0.0644], ["N", 0.0, 0.0, 0.0644], ["N", 0.1667, 0.3333, 0.0644], ["N", 0.3333, 0.6667, 0.0644], ["N", 0.3333, 0.1667, 0.0644], ["N", 0.5, 0.5, 0.0644], ["N", 0.6667, 0.8333, 0.0644], ["N", 0.5, 0.0, 0.0644], ["N", 0.6667, 0.3333, 0.0644], ["N", 0.8333, 0.6667, 0.0644], ["N", 0.8333, 0.1667, 0.0644], ["Ga", 0.0, 0.5, 0.1034], ["Ga", 0.1667, 0.8333, 0.1034], ["Ga", 0.0, 0.0, 0.1034], ["Ga", 0.1667, 0.3333, 0.1034], ["Ga", 0.3333, 0.6667, 0.1034], ["Ga", 0.3333, 0.1667, 0.1034], ["Ga", 0.5, 0.5, 0.1034], ["Ga", 0.6667, 0.8333, 0.1034], ["Ga", 0.5, 0.0, 0.1034], ["Ga", 0.6667, 0.3333, 0.1034], ["Ga", 0.8333, 0.6667, 0.1034], ["Ga", 0.8333, 0.1667, 0.1034], ["N", 0.1667, 0.6667, 0.1161], ["N", 0.3333, 1.0, 0.1161], ["N", 0.1667, 0.1667, 0.1161], ["N", 0.3333, 0.5, 0.1161], ["N", 0.5, 0.8333, 0.1161], ["N", 0.5, 0.3333, 0.1161], ["N", 0.6667, 0.6667, 0.1161], ["N", 0.8333, 1.0, 0.1161], ["N", 0.6667, 0.1667, 0.1161], ["N", 0.8333, 0.5, 0.1161], ["N", 0.0, 0.8333, 0.1161], ["N", 1.0, 0.3333, 0.1161], ["Ga", 0.1667, 0.6667, 0.1551], ["Ga", 0.3333, 1.0, 0.1551], ["Ga", 0.1667, 0.1667, 0.1551], ["Ga", 0.3333, 0.5, 0.1551], ["Ga", 0.5, 0.8333, 0.1551], ["Ga", 0.5, 0.3333, 0.1551], ["Ga", 0.6667, 0.6667, 0.1551], ["Ga", 0.8333, 1.0, 0.1551], ["Ga", 0.6667, 0.1667, 0.1551], ["Ga", 0.8333, 0.5, 0.1551], ["Ga", 0.0, 0.8333, 0.1551], ["Ga", 1.0, 0.3333, 0.1551], ["N", 0.0, 0.5, 0.1678], ["N", 0.1667, 0.8333, 0.1678], ["N", 0.0, 0.0, 0.1678], ["N", 0.1667, 0.3333, 0.1678], ["N", 0.3333, 0.6667, 0.1678], ["N", 0.3333, 0.1667, 0.1678], ["N", 0.5, 0.5, 0.1678], ["N", 0.6667, 0.8333, 0.1678], ["N", 0.5, 0.0, 0.1678], ["N", 0.6667, 0.3333, 0.1678], ["N", 0.8333, 0.6667, 0.1678], ["N", 0.8333, 0.1667, 0.1678], ["Ga", 0.0, 0.5, 0.2067], ["Ga", 0.1667, 0.8333, 0.2067], ["Ga", 0.0, 0.0, 0.2067], ["Ga", 0.1667, 0.3333, 0.2067], ["Ga", 0.3333, 0.6667, 0.2067], ["Ga", 0.3333, 0.1667, 0.2067], ["Ga", 0.5, 0.5, 0.2067], ["Ga", 0.6667, 0.8333, 0.2067], ["Ga", 0.5, 0.0, 0.2067], ["Ga", 0.6667, 0.3333, 0.2067], ["Ga", 0.8333, 0.6667, 0.2067], ["Ga", 0.8333, 0.1667, 0.2067], ["N", 0.1667, 0.6667, 0.2195], ["N", 0.3333, 1.0, 0.2195], ["N", 0.1667, 0.1667, 0.2195], ["N", 0.3333, 0.5, 0.2195], ["N", 0.5, 0.8333, 0.2195], ["N", 0.5, 0.3333, 0.2195], ["N", 0.6667, 0.6667, 0.2195], ["N", 0.8333, 1.0, 0.2195], ["N", 0.6667, 0.1667, 0.2195], ["N", 0.8333, 0.5, 0.2195], ["N", 0.0, 0.8333, 0.2195], ["N", 1.0, 0.3333, 0.2195], ["H", 0.3333, 1.0, 0.2398], ["H", 0.1667, 0.1667, 0.2398], ["H", 0.3333, 0.5, 0.2398], ["H", 0.5, 0.8333, 0.2398], ["H", 0.6667, 0.6667, 0.2398], ["H", 0.6667, 0.1667, 0.2398], ["H", 0.8333, 0.5, 0.2398], ["H", 0.0, 0.8333, 0.2398], ["H", 1.0, 0.3333, 0.2398], ["B", 0.383, 0.743, 0.6933], ["B", 0.8135, 0.089, 0.9092], ["O", 0.296, 0.7069, 0.5986], ["B", 0.6906, 0.0439, 0.7495], ["O", 0.9015, 0.1631, 0.8367], ["O", 0.1824, 0.3212, 0.5957], ["O", 0.367, 0.4548, 0.9266], ["O", 0.0967, 0.2258, 0.8089], ["B", 0.8504, 0.8126, 0.7024], ["O", 0.7078, 0.9159, 0.6752], ["O", 0.079, 0.7472, 0.7103], ["B", 0.9082, 0.071, 0.9511], ["B", 0.2202, 0.2655, 0.6966], ["O", 0.3628, 0.7247, 0.7598], ["O", 0.8064, 0.1021, 0.9638], ["O", 0.1259, 0.5684, 0.7484], ["O", 0.8423, 0.1192, 0.8832], ["O", 0.4849, 0.539, 0.9664], ["O", 0.9538, 0.9429, 0.7102], ["B", 0.3551, 0.2785, 0.654], ["B", 0.8221, 0.4719, 0.909], ["B", 0.8762, 0.5247, 0.6032], ["B", 0.555, 0.238, 0.6671], ["B", 0.3541, 0.4242, 0.9005], ["O", 0.7918, 0.6126, 0.8253], ["O", 0.4466, 0.5257, 0.8838], ["O", 0.5803, 0.9115, 0.7457], ["B", 0.0865, 0.4344, 0.7545], ["B", 0.6127, 0.6743, 0.602], ["B", 0.7492, 0.1126, 0.6158], ["O", 0.6706, 0.0351, 0.8489], ["B", 0.0897, 0.0268, 0.7175], ["B", 0.6764, 0.0597, 0.9493], ["O", 0.6985, 0.3315, 0.6698], ["B", 0.0204, 0.7668, 0.688], ["O", 0.9526, 0.4695, 0.5944], ["B", 0.829, 0.6846, 0.849], ["B", 0.5732, 0.0741, 0.7866], ["B", 0.0355, 0.1902, 0.8331], ["O", 0.1865, 0.8901, 0.9649], ["O", 0.9361, 0.4577, 0.9044], ["B", 0.3278, 0.848, 0.5972], ["O", 0.1034, 0.6934, 0.893], ["O", 0.5396, 0.6041, 0.8414], ["O", 0.5477, 0.1541, 0.8815], ["O", 0.2929, 0.5229, 0.623], ["O", 0.2091, 0.8658, 0.5953], ["O", 0.3016, 0.9993, 0.883], ["B", 0.7264, 0.4768, 0.8194], ["B", 0.0639, 0.516, 0.6553], ["O", 0.5727, 0.7595, 0.5893], ["B", 0.6872, 0.2982, 0.6125], ["B", 0.0263, 0.7487, 0.8826], ["O", 0.6443, 0.7887, 0.9646], ["B", 0.4329, 0.0238, 0.8785], ["O", 0.9127, 0.9043, 0.5923], ["O", 0.7141, 0.7694, 0.7079], ["O", 0.4965, 0.7277, 0.6938], ["O", 0.7705, 0.7637, 0.8566], ["B", 0.0752, 0.8889, 0.6447], ["O", 0.7473, 0.0176, 0.6335], ["O", 0.1077, 0.1824, 0.8546], ["B", 0.4373, 0.5041, 0.8566], ["B", 0.8606, 0.8321, 0.6154], ["O", 0.2166, 0.0176, 0.9252], ["O", 0.3283, 0.3851, 0.8463], ["O", 0.9368, 0.5021, 0.6619], ["O", 0.2871, 0.6301, 0.9641], ["O", 0.5606, 0.1552, 0.8056], ["O", 0.2469, 0.4016, 0.6991], ["O", 0.8184, 0.1367, 0.5931], ["O", 0.7228, 0.7338, 0.6196], ["O", 0.0611, 0.8803, 0.8905], ["B", 0.4709, 0.8576, 0.7634], ["O", 0.2934, 0.1187, 0.5929], ["B", 0.4966, 0.2196, 0.9504], ["O", 0.8628, 0.6284, 0.5938], ["O", 0.1417, 0.1694, 0.7154], ["O", 0.1277, 0.3981, 0.7776], ["O", 0.6925, 0.0692, 0.9221], ["O", 0.9741, 0.1577, 0.768], ["B", 0.6353, 0.2922, 0.811], ["O", 0.2553, 0.6239, 0.6927], ["O", 0.9264, 0.6755, 0.8639], ["O", 0.481, 0.2808, 0.652], ["B", 0.661, 0.9621, 0.6547], ["O", 0.4915, 0.1942, 0.9242], ["O", 0.9104, 0.0765, 0.9242], ["O", 0.5333, 0.9547, 0.6554], ["O", 0.6924, 0.3701, 0.9023], ["O", 0.8065, 0.0961, 0.7341], ["O", 0.2803, 0.227, 0.6772], ["B", 0.2481, 0.0062, 0.9504], ["O", 0.3102, 0.3265, 0.6341], ["B", 0.2331, 0.002, 0.6064], ["O", 0.6262, 0.304, 0.5908], ["O", 0.0326, 0.5051, 0.9636], ["B", 0.2413, 0.6081, 0.6198], ["B", 0.2333, 0.6995, 0.7525], ["B", 0.0661, 0.2601, 0.7849], ["B", 0.6012, 0.6632, 0.954], ["B", 0.6383, 0.8078, 0.6927], ["O", 0.8449, 0.5945, 0.9201], ["O", 0.8396, 0.6602, 0.9643], ["O", 0.4941, 0.1132, 0.6806], ["O", 0.6847, 0.127, 0.7695], ["O", 0.1927, 0.9908, 0.6319], ["O", 0.2477, 0.3443, 0.9667], ["O", 0.7291, 0.4091, 0.796], ["O", 0.3599, 0.137, 0.9631], ["B", 0.5672, 0.9194, 0.8613], ["B", 0.783, 0.6299, 0.9398], ["O", 0.9911, 0.0436, 0.9657], ["O", 0.5473, 0.5349, 0.5959], ["O", 0.6644, 0.636, 0.9336], ["O", 0.776, 0.4345, 0.6262], ["O", 0.8805, 0.7243, 0.6889], ["B", 0.9281, 0.1961, 0.7458], ["B", 0.0674, 0.5748, 0.9072], ["O", 0.4485, 0.9147, 0.8701], ["O", 0.5584, 0.0213, 0.9626], ["O", 0.9936, 0.3318, 0.7375], ["O", 0.1451, 0.6129, 0.6362], ["O", 0.6335, 0.3596, 0.8347], ["O", 0.4714, 0.9363, 0.7847], ["B", 0.4725, 0.9808, 0.6769], ["B", 0.5806, 0.2406, 0.9027], ["B", 0.8028, 0.4228, 0.654], ["O", 0.944, 0.8463, 0.6372], ["O", 0.6891, 0.1907, 0.6246], ["B", 0.3553, 0.4422, 0.9529], ["O", 0.1648, 0.5766, 0.9239], ["B", 0.1544, 0.8455, 0.7289], ["O", 0.2541, 0.2982, 0.8905], ["B", 0.1603, 0.5707, 0.9513], ["B", 0.8062, 0.1063, 0.8568], ["B", 0.2315, 0.287, 0.8634], ["O", 0.1692, 0.9775, 0.7287], ["B", 0.2617, 0.3869, 0.6168], ["O", 0.2188, 0.815, 0.7486], ["B", 0.206, 0.4845, 0.6869], ["B", 0.6332, 0.7275, 0.8539], ["O", 0.4553, 0.9515, 0.5929], ["O", 0.1026, 0.4305, 0.6678], ["B", 0.1943, 0.9649, 0.9001], ["O", 0.5827, 0.8061, 0.8648], ["O", 0.39, 0.8725, 0.6936], ["O", 0.6101, 0.31, 0.9642], ["O", 0.1047, 0.8373, 0.6672]]}, "structure_after_r2scan": {"lattice_angstrom": [[9.567, 5.524, 0.0], [-9.567, 5.524, 0.0], [0.0, 0.0, 50.25]], "sites_fractional": [["Ga", 0.9979, 0.4971, 0.5577], ["Ga", 0.1667, 0.8358, 0.5557], ["Ga", 0.9888, 0.9908, 0.5602], ["Ga", 0.1662, 0.3307, 0.5598], ["Ga", 0.3422, 0.6713, 0.5587], ["Ga", 0.3276, 0.1628, 0.5576], ["Ga", 0.5068, 0.5041, 0.5605], ["Ga", 0.6622, 0.832, 0.5577], ["Ga", 0.4997, 0.0014, 0.5572], ["Ga", 0.6627, 0.3305, 0.5566], ["Ga", 0.8382, 0.6643, 0.5575], ["Ga", 0.8296, 0.1628, 0.5583], ["N", 0.1688, 0.6664, 0.5466], ["N", 0.3336, 0.0006, 0.5441], ["N", 0.1579, 0.1609, 0.5464], ["N", 0.3356, 0.5013, 0.5475], ["N", 0.4979, 0.8355, 0.5442], ["N", 0.4949, 0.3325, 0.5463], ["N", 0.6732, 0.6675, 0.5452], ["N", 0.8295, 0.9968, 0.5453], ["N", 0.6649, 0.1649, 0.5449], ["N", 0.8314, 0.4951, 0.5444], ["N", 0.0014, 0.8332, 0.545], ["N", 0.9996, 0.3308, 0.5465], ["Ga", 0.1672, 0.6665, 0.5069], ["Ga", 0.3341, 0.0007, 0.506], ["Ga", 0.1645, 0.1653, 0.5074], ["Ga", 0.334, 0.5002, 0.5076], ["Ga", 0.4998, 0.8337, 0.5061], ["Ga", 0.499, 0.3338, 0.5071], ["Ga", 0.6677, 0.6667, 0.5069], ["Ga", 0.833, 0.9992, 0.5069], ["Ga", 0.6666, 0.1661, 0.5064], ["Ga", 0.833, 0.4996, 0.5062], ["Ga", 0.9997, 0.8339, 0.5064], ["Ga", 1.0, 0.3325, 0.5072], ["N", 0.0, 0.5, 0.4939], ["N", 0.1667, 0.8333, 0.4939], ["N", 0.0, 0.0, 0.4939], ["N", 0.1667, 0.3333, 0.4939], ["N", 0.3333, 0.6667, 0.4939], ["N", 0.3333, 0.1667, 0.4939], ["N", 0.5, 0.5, 0.4939], ["N", 0.6667, 0.8333, 0.4939], ["N", 0.5, 0.0, 0.4939], ["N", 0.6667, 0.3333, 0.4939], ["N", 0.8333, 0.6667, 0.4939], ["N", 0.8333, 0.1667, 0.4939], ["Ga", 0.0, 0.5, 0.455], ["Ga", 0.1667, 0.8333, 0.455], ["Ga", 0.0, 0.0, 0.455], ["Ga", 0.1667, 0.3333, 0.455], ["Ga", 0.3333, 0.6667, 0.455], ["Ga", 0.3333, 0.1667, 0.455], ["Ga", 0.5, 0.5, 0.455], ["Ga", 0.6667, 0.8333, 0.455], ["Ga", 0.5, 0.0, 0.455], ["Ga", 0.6667, 0.3333, 0.455], ["Ga", 0.8333, 0.6667, 0.455], ["Ga", 0.8333, 0.1667, 0.455], ["N", 0.1667, 0.6667, 0.4422], ["N", 0.3333, 1.0, 0.4422], ["N", 0.1667, 0.1667, 0.4422], ["N", 0.3333, 0.5, 0.4422], ["N", 0.5, 0.8333, 0.4422], ["N", 0.5, 0.3333, 0.4422], ["N", 0.6667, 0.6667, 0.4422], ["N", 0.8333, 1.0, 0.4422], ["N", 0.6667, 0.1667, 0.4422], ["N", 0.8333, 0.5, 0.4422], ["N", 0.0, 0.8333, 0.4422], ["N", 1.0, 0.3333, 0.4422], ["Ga", 0.1667, 0.6667, 0.4033], ["Ga", 0.3333, 1.0, 0.4033], ["Ga", 0.1667, 0.1667, 0.4033], ["Ga", 0.3333, 0.5, 0.4033], ["Ga", 0.5, 0.8333, 0.4033], ["Ga", 0.5, 0.3333, 0.4033], ["Ga", 0.6667, 0.6667, 0.4033], ["Ga", 0.8333, 1.0, 0.4033], ["Ga", 0.6667, 0.1667, 0.4033], ["Ga", 0.8333, 0.5, 0.4033], ["Ga", 0.0, 0.8333, 0.4033], ["Ga", 1.0, 0.3333, 0.4033], ["N", 0.0, 0.5, 0.3906], ["N", 0.1667, 0.8333, 0.3906], ["N", 0.0, 0.0, 0.3906], ["N", 0.1667, 0.3333, 0.3906], ["N", 0.3333, 0.6667, 0.3906], ["N", 0.3333, 0.1667, 0.3906], ["N", 0.5, 0.5, 0.3906], ["N", 0.6667, 0.8333, 0.3906], ["N", 0.5, 0.0, 0.3906], ["N", 0.6667, 0.3333, 0.3906], ["N", 0.8333, 0.6667, 0.3906], ["N", 0.8333, 0.1667, 0.3906], ["Ga", 0.0, 0.5, 0.3516], ["Ga", 0.1667, 0.8333, 0.3516], ["Ga", 0.0, 0.0, 0.3516], ["Ga", 0.1667, 0.3333, 0.3516], ["Ga", 0.3333, 0.6667, 0.3516], ["Ga", 0.3333, 0.1667, 0.3516], ["Ga", 0.5, 0.5, 0.3516], ["Ga", 0.6667, 0.8333, 0.3516], ["Ga", 0.5, 0.0, 0.3516], ["Ga", 0.6667, 0.3333, 0.3516], ["Ga", 0.8333, 0.6667, 0.3516], ["Ga", 0.8333, 0.1667, 0.3516], ["N", 0.1667, 0.6667, 0.3389], ["N", 0.3333, 1.0, 0.3389], ["N", 0.1667, 0.1667, 0.3389], ["N", 0.3333, 0.5, 0.3389], ["N", 0.5, 0.8333, 0.3389], ["N", 0.5, 0.3333, 0.3389], ["N", 0.6667, 0.6667, 0.3389], ["N", 0.8333, 1.0, 0.3389], ["N", 0.6667, 0.1667, 0.3389], ["N", 0.8333, 0.5, 0.3389], ["N", 0.0, 0.8333, 0.3389], ["N", 1.0, 0.3333, 0.3389], ["H", 0.3333, 1.0, 0.3186], ["H", 0.1667, 0.1667, 0.3186], ["H", 0.3333, 0.5, 0.3186], ["H", 0.5, 0.8333, 0.3186], ["H", 0.6667, 0.6667, 0.3186], ["H", 0.6667, 0.1667, 0.3186], ["H", 0.8333, 0.5, 0.3186], ["H", 0.0, 0.8333, 0.3186], ["H", 1.0, 0.3333, 0.3186], ["Ga", 0.0062, 0.5046, 0.9983], ["Ga", 0.1708, 0.8428, 0.9996], ["Ga", 0.9972, 0.0024, 0.0001], ["Ga", 0.1768, 0.3358, 0.9998], ["Ga", 0.3283, 0.6668, 0.0], ["Ga", 0.3378, 0.1666, 0.001], ["Ga", 0.4975, 0.5053, 0.0035], ["Ga", 0.6625, 0.8282, 0.0013], ["Ga", 0.5069, 0.0014, 0.9998], ["Ga", 0.6646, 0.3346, 0.9999], ["Ga", 0.8341, 0.6649, 0.9991], ["Ga", 0.8321, 0.1619, 0.0013], ["N", 0.1654, 0.6741, 0.013], ["N", 0.3421, 0.0036, 0.0132], ["N", 0.1697, 0.1648, 0.0125], ["N", 0.3317, 0.5043, 0.0147], ["N", 0.4976, 0.8319, 0.0128], ["N", 0.4986, 0.3369, 0.013], ["N", 0.6697, 0.6657, 0.0138], ["N", 0.8286, 0.9956, 0.0138], ["N", 0.6706, 0.1708, 0.0129], ["N", 0.8354, 0.4977, 0.0117], ["N", 0.9989, 0.8353, 0.0117], ["N", 0.0035, 0.3313, 0.0106], ["Ga", 0.1665, 0.668, 0.0514], ["Ga", 0.3345, 0.9998, 0.0517], ["Ga", 0.1671, 0.1665, 0.0515], ["Ga", 0.3325, 0.5009, 0.0525], ["Ga", 0.499, 0.8329, 0.0515], ["Ga", 0.4997, 0.3334, 0.052], ["Ga", 0.6681, 0.667, 0.0522], ["Ga", 0.8327, 0.9991, 0.0522], ["Ga", 0.6669, 0.1671, 0.0517], ["Ga", 0.8341, 0.4998, 0.0509], ["Ga", 0.9998, 0.8334, 0.051], ["Ga", 0.0009, 0.3337, 0.0508], ["N", 0.0, 0.5, 0.0644], ["N", 0.1667, 0.8333, 0.0644], ["N", 0.0, 0.0, 0.0644], ["N", 0.1667, 0.3333, 0.0644], ["N", 0.3333, 0.6667, 0.0644], ["N", 0.3333, 0.1667, 0.0644], ["N", 0.5, 0.5, 0.0644], ["N", 0.6667, 0.8333, 0.0644], ["N", 0.5, 0.0, 0.0644], ["N", 0.6667, 0.3333, 0.0644], ["N", 0.8333, 0.6667, 0.0644], ["N", 0.8333, 0.1667, 0.0644], ["Ga", 0.0, 0.5, 0.1034], ["Ga", 0.1667, 0.8333, 0.1034], ["Ga", 0.0, 0.0, 0.1034], ["Ga", 0.1667, 0.3333, 0.1034], ["Ga", 0.3333, 0.6667, 0.1034], ["Ga", 0.3333, 0.1667, 0.1034], ["Ga", 0.5, 0.5, 0.1034], ["Ga", 0.6667, 0.8333, 0.1034], ["Ga", 0.5, 0.0, 0.1034], ["Ga", 0.6667, 0.3333, 0.1034], ["Ga", 0.8333, 0.6667, 0.1034], ["Ga", 0.8333, 0.1667, 0.1034], ["N", 0.1667, 0.6667, 0.1161], ["N", 0.3333, 1.0, 0.1161], ["N", 0.1667, 0.1667, 0.1161], ["N", 0.3333, 0.5, 0.1161], ["N", 0.5, 0.8333, 0.1161], ["N", 0.5, 0.3333, 0.1161], ["N", 0.6667, 0.6667, 0.1161], ["N", 0.8333, 1.0, 0.1161], ["N", 0.6667, 0.1667, 0.1161], ["N", 0.8333, 0.5, 0.1161], ["N", 0.0, 0.8333, 0.1161], ["N", 1.0, 0.3333, 0.1161], ["Ga", 0.1667, 0.6667, 0.1551], ["Ga", 0.3333, 1.0, 0.1551], ["Ga", 0.1667, 0.1667, 0.1551], ["Ga", 0.3333, 0.5, 0.1551], ["Ga", 0.5, 0.8333, 0.1551], ["Ga", 0.5, 0.3333, 0.1551], ["Ga", 0.6667, 0.6667, 0.1551], ["Ga", 0.8333, 1.0, 0.1551], ["Ga", 0.6667, 0.1667, 0.1551], ["Ga", 0.8333, 0.5, 0.1551], ["Ga", 0.0, 0.8333, 0.1551], ["Ga", 1.0, 0.3333, 0.1551], ["N", 0.0, 0.5, 0.1678], ["N", 0.1667, 0.8333, 0.1678], ["N", 0.0, 0.0, 0.1678], ["N", 0.1667, 0.3333, 0.1678], ["N", 0.3333, 0.6667, 0.1678], ["N", 0.3333, 0.1667, 0.1678], ["N", 0.5, 0.5, 0.1678], ["N", 0.6667, 0.8333, 0.1678], ["N", 0.5, 0.0, 0.1678], ["N", 0.6667, 0.3333, 0.1678], ["N", 0.8333, 0.6667, 0.1678], ["N", 0.8333, 0.1667, 0.1678], ["Ga", 0.0, 0.5, 0.2067], ["Ga", 0.1667, 0.8333, 0.2067], ["Ga", 0.0, 0.0, 0.2067], ["Ga", 0.1667, 0.3333, 0.2067], ["Ga", 0.3333, 0.6667, 0.2067], ["Ga", 0.3333, 0.1667, 0.2067], ["Ga", 0.5, 0.5, 0.2067], ["Ga", 0.6667, 0.8333, 0.2067], ["Ga", 0.5, 0.0, 0.2067], ["Ga", 0.6667, 0.3333, 0.2067], ["Ga", 0.8333, 0.6667, 0.2067], ["Ga", 0.8333, 0.1667, 0.2067], ["N", 0.1667, 0.6667, 0.2195], ["N", 0.3333, 1.0, 0.2195], ["N", 0.1667, 0.1667, 0.2195], ["N", 0.3333, 0.5, 0.2195], ["N", 0.5, 0.8333, 0.2195], ["N", 0.5, 0.3333, 0.2195], ["N", 0.6667, 0.6667, 0.2195], ["N", 0.8333, 1.0, 0.2195], ["N", 0.6667, 0.1667, 0.2195], ["N", 0.8333, 0.5, 0.2195], ["N", 0.0, 0.8333, 0.2195], ["N", 1.0, 0.3333, 0.2195], ["H", 0.3333, 1.0, 0.2398], ["H", 0.1667, 0.1667, 0.2398], ["H", 0.3333, 0.5, 0.2398], ["H", 0.5, 0.8333, 0.2398], ["H", 0.6667, 0.6667, 0.2398], ["H", 0.6667, 0.1667, 0.2398], ["H", 0.8333, 0.5, 0.2398], ["H", 0.0, 0.8333, 0.2398], ["H", 1.0, 0.3333, 0.2398], ["B", 0.4116, 0.8223, 0.7012], ["B", 0.7874, 0.062, 0.9094], ["O", 0.2963, 0.7135, 0.5989], ["B", 0.668, 0.0902, 0.7617], ["O", 0.8648, 0.1645, 0.8385], ["O", 0.1713, 0.3221, 0.5957], ["O", 0.3791, 0.4403, 0.9263], ["O", 0.08, 0.3151, 0.8177], ["B", 0.8817, 0.912, 0.7141], ["O", 0.7265, 0.9672, 0.6814], ["O", 0.1117, 0.8501, 0.7171], ["B", 0.8977, 0.0648, 0.9508], ["B", 0.2384, 0.3528, 0.7052], ["O", 0.3408, 0.766, 0.7682], ["O", 0.798, 0.0986, 0.9637], ["O", 0.1045, 0.6396, 0.7535], ["O", 0.804, 0.0824, 0.8832], ["O", 0.4853, 0.5432, 0.9664], ["O", 0.9791, 0.0354, 0.7251], ["B", 0.3466, 0.3333, 0.6595], ["B", 0.8348, 0.4629, 0.9102], ["B", 0.8991, 0.5486, 0.603], ["B", 0.5592, 0.3062, 0.6702], ["B", 0.3531, 0.403, 0.9006], ["O", 0.7867, 0.6372, 0.8293], ["O", 0.4524, 0.49, 0.8828], ["O", 0.5616, 0.9571, 0.7567], ["B", 0.0571, 0.506, 0.7615], ["B", 0.6182, 0.6768, 0.6015], ["B", 0.764, 0.1212, 0.6176], ["O", 0.6387, 0.9967, 0.8476], ["B", 0.1191, 0.1204, 0.7293], ["B", 0.6641, 0.0486, 0.9502], ["O", 0.7036, 0.3885, 0.6691], ["B", 0.0457, 0.8547, 0.6946], ["O", 0.9714, 0.4881, 0.5944], ["B", 0.806, 0.7115, 0.8525], ["B", 0.5515, 0.0959, 0.8012], ["B", 0.0064, 0.2227, 0.8374], ["O", 0.1868, 0.9029, 0.9648], ["O", 0.9695, 0.5018, 0.9045], ["B", 0.3292, 0.8551, 0.5975], ["O", 0.0904, 0.7499, 0.8981], ["O", 0.5145, 0.5756, 0.8398], ["O", 0.5562, 0.1486, 0.8821], ["O", 0.2605, 0.519, 0.6244], ["O", 0.2113, 0.8735, 0.5952], ["O", 0.3083, 0.0384, 0.8819], ["B", 0.7086, 0.4998, 0.8263], ["B", 0.076, 0.571, 0.6591], ["O", 0.5708, 0.7567, 0.5891], ["B", 0.7273, 0.3228, 0.6136], ["B", 0.0162, 0.8017, 0.8852], ["O", 0.6432, 0.7944, 0.9653], ["B", 0.4275, 0.034, 0.8779], ["O", 0.9374, 0.924, 0.5941], ["O", 0.7435, 0.8608, 0.72], ["O", 0.52, 0.7993, 0.7043], ["O", 0.7229, 0.7686, 0.8579], ["B", 0.08, 0.903, 0.6463], ["O", 0.7459, 0.0243, 0.6365], ["O", 0.0738, 0.1919, 0.8567], ["B", 0.4278, 0.4684, 0.8559], ["B", 0.8731, 0.8382, 0.6152], ["O", 0.2238, 0.0351, 0.9253], ["O", 0.3133, 0.3502, 0.8467], ["O", 0.9449, 0.5504, 0.6642], ["O", 0.2991, 0.6478, 0.9644], ["O", 0.5355, 0.1719, 0.821], ["O", 0.2675, 0.4889, 0.7084], ["O", 0.7992, 0.1118, 0.5928], ["O", 0.7336, 0.7413, 0.6175], ["O", 0.0678, 0.9412, 0.8884], ["B", 0.4527, 0.8937, 0.7744], ["O", 0.2966, 0.1258, 0.593], ["B", 0.5064, 0.2273, 0.9502], ["O", 0.8868, 0.6506, 0.5924], ["O", 0.1736, 0.2612, 0.7255], ["O", 0.0982, 0.4777, 0.7854], ["O", 0.6696, 0.0433, 0.9231], ["O", 0.9524, 0.2345, 0.7775], ["B", 0.6096, 0.3118, 0.823], ["O", 0.2804, 0.7096, 0.699], ["O", 0.9068, 0.7218, 0.869], ["O", 0.4814, 0.3573, 0.6596], ["B", 0.6795, 0.0085, 0.6601], ["O", 0.5044, 0.209, 0.9236], ["O", 0.8912, 0.0588, 0.9239], ["O", 0.5722, 0.0362, 0.6617], ["O", 0.7383, 0.3277, 0.9051], ["O", 0.7773, 0.1592, 0.7447], ["O", 0.2761, 0.3096, 0.683], ["B", 0.2538, 0.0186, 0.9503], ["O", 0.2852, 0.3275, 0.636], ["B", 0.2335, 0.0087, 0.6065], ["O", 0.6516, 0.3062, 0.5925], ["O", 0.0449, 0.5255, 0.9629], ["B", 0.2309, 0.6202, 0.6204], ["B", 0.2213, 0.7616, 0.76], ["B", 0.0434, 0.3418, 0.7937], ["B", 0.6002, 0.6702, 0.9541], ["B", 0.6617, 0.878, 0.7023], ["O", 0.8005, 0.5576, 0.9191], ["O", 0.8256, 0.6419, 0.9635], ["O", 0.4984, 0.1794, 0.6828], ["O", 0.6621, 0.1593, 0.784], ["O", 0.194, 0.9972, 0.632], ["O", 0.247, 0.3488, 0.966], ["O", 0.6874, 0.4158, 0.8041], ["O", 0.3694, 0.1465, 0.9629], ["B", 0.5211, 0.8917, 0.8593], ["B", 0.765, 0.6147, 0.9393], ["O", 0.987, 0.0464, 0.9653], ["O", 0.5541, 0.5366, 0.5958], ["O", 0.6625, 0.6474, 0.9331], ["O", 0.8004, 0.4658, 0.6257], ["O", 0.9153, 0.8394, 0.6965], ["B", 0.8985, 0.2652, 0.7555], ["B", 0.0798, 0.6329, 0.9094], ["O", 0.4178, 0.9121, 0.8692], ["O", 0.5489, 0.018, 0.9637], ["O", 0.9599, 0.3987, 0.7458], ["O", 0.1495, 0.6479, 0.6371], ["O", 0.6289, 0.3949, 0.8455], ["O", 0.4534, 0.958, 0.7979], ["B", 0.5013, 0.0573, 0.6821], ["B", 0.6008, 0.2326, 0.9039], ["B", 0.8157, 0.4703, 0.6542], ["O", 0.947, 0.8418, 0.638], ["O", 0.7553, 0.2356, 0.627], ["B", 0.3594, 0.4397, 0.9525], ["O", 0.1856, 0.6501, 0.9257], ["B", 0.1769, 0.9354, 0.7379], ["O", 0.2334, 0.2885, 0.8917], ["B", 0.1746, 0.6054, 0.9517], ["B", 0.7691, 0.0809, 0.8572], ["B", 0.2078, 0.2742, 0.8646], ["O", 0.2002, 0.07, 0.7393], ["B", 0.2388, 0.387, 0.618], ["O", 0.227, 0.8889, 0.7577], ["B", 0.2285, 0.5692, 0.6947], ["B", 0.5829, 0.7048, 0.8522], ["O", 0.4572, 0.9576, 0.5932], ["O", 0.1264, 0.5094, 0.6757], ["B", 0.2014, 0.0041, 0.899], ["O", 0.5019, 0.7602, 0.8594], ["O", 0.4263, 0.9543, 0.7001], ["O", 0.6194, 0.3137, 0.9643], ["O", 0.1135, 0.8758, 0.6711]]}, "definitions": "The barrier for holes is the channel's valence edge less the insulator's, and that for electrons is the insulator's conduction edge less the channel's. By our own rule, the glass's valence edge passes over one filled level for every 20 anions, which in oxides usually puts it 0.2 to 0.7 eV under the highest, and with nitrogen can put it further. Its conduction edge passes over up to as many empty levels that are spread over fewer than ten atoms.", "run_times": ["r²SCAN and HSE06 on the channel's crystal (4 atoms): 11 s on 16 vCPUs (Intel Xeon).", "melt, quench and vibrations of the glass with PET-MAD, 6 runs (130 atoms): 1,594 to 1,760 s each on 4 vCPUs (Intel Xeon).", "r²SCAN relaxation of the glass in the DFT code, 6 runs (130 atoms): 505 to 1,236 s each on 16 vCPUs (AMD EPYC, Intel Xeon).", "levels of the glass in the DFT code, once with HSE06 and twice with dielectric-dependent PBE0, 6 runs (130 atoms): 222 to 370 s each on 16 vCPUs (AMD EPYC, Intel Xeon).", "melt and quench of the insulator on the channel with PET-MAD, 10 runs (317 atoms): 855 to 2,147 s each on 16 vCPUs (AMD EPYC, Intel Xeon).", "r²SCAN relaxation of the stack in the DFT code, 10 runs (407 atoms): 371 to 999 s each on 16 vCPUs (AMD EPYC, Intel Xeon)."]}